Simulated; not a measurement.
{"property": "core-level binding energies and their shifts (XPS)", "surface": "Si(100)-(2×1), with one NH₂ and one H on each dimer, and every NH₂ on the same side of the row", "species": "HCl (hydrogen chloride), after a reaction on the surface. It is split into Cl (with no bond to the surface) and H (bonded to the surface's N). Within the adsorbate 1 Cl–H bond opened.", "series": ["Core levels of the products of the adsorption of the hydrides of Si, P, S and Cl on Si(100)-(2×1), with one NH₂ and one H on each dimer, and every NH₂ on the same side of the row, changing the element", "Core levels of the products of the adsorption of the hydrogen halides on Si(100)-(2×1), with one NH₂ and one H on each dimer, and every NH₂ on the same side of the row, changing the halogen", "Core levels of the products of the adsorption of chlorinating gases on Si(100)-(2×1), with one NH₂ and one H on each dimer, and every NH₂ on the same side of the row, changing the gas", "Core levels of the products of the adsorption of HCl on Si(100), changing how the surface is ended"], "slab": "The slab was cut from the bulk crystal, with 7 atomic layers and an H-capped back. The lowest 2 layers and their H are held. The top's arrangement is the lowest in DFT of several that annealing with the learned potential PET-MAD-S proposed. Here its cell has 56 Si, 29 H, 4 N and Cl in all, on 1.18 nm², which makes 0.85 of the added species per nm².", "definition": "A binding energy is the energy that takes one electron out of that atom's core shell, with the other electrons relaxed and the nuclei held, as in the main line of an X-ray photoelectron spectrum (XPS). It counts from the clean face's vacuum level, with the substrate's own lines held where they are on the clean face, as spectra are aligned in practice. A measured spectrum counts from the sample's Fermi level, and so lies several eV lower, so it's the distances between the lines here, the substrate's included, that compare with one. A shift is this line less the other, so that a positive one is a higher binding energy. Its initial-state part is the change in the depth of the shell's Kohn–Sham level without a hole, and its final-state part is the rest, which is negative where the hole is better screened. Satellites, multiplets and vibrations are left out.", "method": "Plane-wave PAW DFT in VASP 6.6.1, in r²SCAN, HSE06 and PBEsol, all on that one structure, with a cutoff of 450 eV, real-space projectors, Gaussian smearing of 0.05 eV, a shifted 2×2 mesh, and the Coulomb kernel cut off across the vacuum. The PAW files are Si_GW, H, N_GW and Cl_GW. Each energy is the difference of two self-consistent total energies, with and without the hole (ΔSCF). The hole is spherical and has no spin, and the rest of the core is frozen. The runs have no spin. The electron leaves the slab. Our own classical correction turns the thin slab, with a hole in every cell, into a thick solid with one hole. It treats the hole as a charge in a layered dielectric (after Komsa and Pasquarello, Phys. Rev. Lett. 110, 095505, 2013), whose permittivity is the slab's own answer to a field in r²SCAN. With a hole the bands' fillings are held, with few or no empty bands, so VASP's warnings of too few bands and of their order are expected. The energy is minimised until a step gains under 3 meV, or for at most 16 steps (twice, if those still gain over 30), in PBEsol from the ground state's orbitals, and then in each other functional from the last one's. That aims at the state which grows out of the ground state, though where the hole pulls an empty level down, electrons can drift into it. HSE06 took one point of that mesh, plus r²SCAN's change from there to the whole mesh. Charges are Bader's, from critic2, and count the hole's own. They're only a rough guide to a shift, since a hole makes its atom's basin swell, and the border between two atoms of one element moves easily. So a species' gain of Bader electrons overstates what the hole draws from the slab, most of all where its atom is bonded to the surface. A bond here is a distance within about 0.4 Å of the sum of two covalent radii.", "scale": "The calculation gives only differences, so each functional is made to match one measured line of each element, which no shift depends on: Cl 2p3/2 at 207.39 eV in HCl gas (as given by Beach, 1985); N 1s at 405.52 eV in NH3 gas (as given by Jana and Herbert, 2023); Si 2p3/2 at 107.1 eV in SiH4 gas (our estimate from the 107.3 eV that Ozaki et al., 2016 give for Si 2p, which we take for the doublet's centre).", "known_errors": "Our lab check was on bare and ended faces of Si, Ge, diamond and SiC, small organic molecules on Si and Ge, and bare III–V faces. r²SCAN missed 31 measured shifts between two lines of one element in one sample by 0.12 eV on average, or 25% of their mean size (HSE06 by 0.12 eV and PBEsol by 0.14 eV), and by 0.6 at most, and had the right sign in 24 of the 25 of 0.2 eV or more. It missed 6 distances between lines of unlike elements by 0.17 eV on average, or 0.06% (HSE06 by 0.16 eV and PBEsol by 0.24 eV), and by 0.3 at most. In a change of those from one species or surface to another it missed by 0.23 eV, or 25% of the changes' mean size. That met our own marks. On the molecules by which we chose the PAW files, r²SCAN's shifts differed on average from those of all-electron PySCF, whose whole core relaxes, by 0.09 eV for Cl (3%; 7 molecules; 0.03 eV in the final-state part alone), 0.04 eV for N (1%; 8 molecules; 0.02 eV in the final-state part alone) and 0.18 eV for Si (7%; 6 molecules; 0.11 eV in the final-state part alone). In tests on a few insulators and semiconductors, a line moved by 0.03 eV on average and 0.16 at most with the holes twice as far apart, at the same coverage (21 holes, in PBEsol); by 0.03 eV on average and 0.10 at most with a thicker slab (9 holes, in PBEsol); by 0.01 eV on average and 0.08 at most with a finer k-mesh (15 holes, in PBEsol); by 0.03 eV on average and 0.13 at most with a cutoff of 600 eV and exact projectors (9 holes, in r²SCAN). No shift of a surface species from a free molecule was checked against measurements, and such a one also has the error of the face's vacuum level. The lines are for this coverage, and include the field of the species in the other cells. In three PBEsol tests outside metals, a quarter of the coverage moved a line by 0.14 to 0.37 eV, or 14 to 27% of the species' change to the vacuum level. A line also depends on its structure: bonds 0.02 Å shorter moved one molecule's Hf 4f by 0.22 eV.", "substrate": {"about": "Its own lines are of a hole on one atom near the clean slab's middle, which is only 6 Å under its outermost atoms, moved by their initial-state shifts to the mean of that element's atoms there.", "binding_energy_eV": {"Si 2p3/2": {"r²SCAN": 103.25, "HSE06": 103.36, "PBEsol": 103.39}}, "standard_deviation_of_those_atoms'_levels_in_r²SCAN_eV": {"Si": 0.16}, "electronic_permittivity_in_the_slab's_middle_in_r²SCAN": 11.2, "change_of_the_vacuum_level_from_the_clean_face's_in_r²SCAN_eV": -0.04}, "lines": [{"line": "Cl 2p3/2", "atom": "Cl1", "which_is": "Cl (which has no bond to the surface)", "atoms_like_it_with_itself": 1, "hydrogen_bonds": ["accepted from N, 1.92 Å from the H", "accepted from N, 2.27 Å from the H"], "height_over_the_clean_face's_outermost_heavy_atom_ang": -0.1, "binding_energy_eV": {"r²SCAN": 201.19, "HSE06": 201.14, "PBEsol": 201.3}, "shifts": [{"from": "free HCl's Cl bonded to H", "eV": {"r²SCAN": -6.2, "HSE06": -6.25, "PBEsol": -6.09}, "initial-state_part_in_r²SCAN_eV": -2.95, "final-state_part_in_r²SCAN_eV": -3.25}], "in_r²SCAN": {"bader_charge_without_and_with_the_hole_e": [-0.75, 0.0], "species'_gain_of_bader_electrons_with_the_hole": 0.25, "correction_for_the_hole's_images_already_included_eV": 2.64}}, {"line": "N 1s", "atom": "N2", "which_is": "surface N bonded to 3 H and Si", "atoms_like_it_with_itself": 1, "bond_lengths_ang": {"H": [1.02, 1.03, 1.07], "Si": [1.87]}, "hydrogen_bonds": ["donated to N, 2.17 Å from the H", "donated to Cl, 1.92 Å from the H"], "height_over_the_clean_face's_outermost_heavy_atom_ang": 0.0, "binding_energy_eV": {"r²SCAN": 404.77, "HSE06": 404.82, "PBEsol": 404.64}, "in_r²SCAN": {"bader_charge_without_and_with_the_hole_e": [-1.54, -1.42], "correction_for_the_hole's_images_already_included_eV": 2.6}}], "agreement_of_the_functionals": {"shifts_whose_sign_they_agree_on": 1, "shifts_whose_sign_they_disagree_on": 0, "their_mean_span": "0.16 eV, or 3% of the shifts' mean size"}, "clean_face's_top_atoms'_binding_energies_in_r²SCAN_eV": ["N bonded to 2 H and Si, 0.0 Å deep: 402.50"], "structure": {"about": "In Å, with z along the outward normal. The atoms with lines are numbered, and the rest of the species and the slab's nearest atoms follow.", "cell_ang": [[10.872, 0.0, 0.0], [0.0, 10.872, 0.0], [0.0, 0.0, 22.0]], "atoms": ["Cl1 0.00 0.00 0.00", "N2 2.94 -0.22 0.11", "H 3.11 -0.97 0.78", "H 3.58 0.56 0.31", "H 1.90 0.05 0.22", "Si 3.16 -0.80 -1.66", "H -0.21 -2.22 0.43", "H -0.31 2.81 -0.08", "H -3.13 -0.15 -0.09", "N 5.08 2.11 0.10", "N 0.01 -3.19 0.21", "Si -1.58 1.18 -2.67", "Si 4.01 1.03 -2.85", "Si 1.24 -1.70 -2.66", "H 5.14 -2.81 -0.16", "Si 4.82 -2.51 -1.60", "Si -0.67 3.01 -1.51", "H 4.48 2.92 0.21"]}, "run_times": ["the ground state of a slab in VASP, in PBEsol and then r²SCAN, with its answer to a field (90 atoms): 491 s on 16 vCPUs (AMD EPYC).", "the ground state of a slab in VASP, in PBEsol and then r²SCAN and then HSE06 (90 atoms): 387 s on 16 vCPUs (AMD EPYC).", "a core hole of a slab in VASP, in PBEsol and then r²SCAN, 2 runs (90 atoms): 201 to 279 s each on 16 vCPUs (AMD EPYC).", "a core hole of a slab in VASP, in PBEsol and then r²SCAN and then HSE06, 2 runs (90 atoms): 365 to 376 s each on 16 vCPUs (AMD EPYC)."]}